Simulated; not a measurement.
{"formula": "SrF2", "space_group": "Fm-3m", "property": "sound speeds, the Debye temperature, and rough estimates of the thermal conductivity", "method": {"name": "Christoffel's equation for sound, starting from the crystal as relaxed in OFR2", "program": "VASP 6.6.1", "run_in": "OFR2", "by_quantity": ["Debye temperature, longitudinal speed of sound, transverse speed of sound: OFR2, from the elastic constants"], "in_general": "The elastic constants, from strained cells in the ground state's own method, give the speeds and the Debye temperature. Cahill's model gives the conductivity of a glass, and Slack's formula a rough one for the crystal, with no scattering calculated and the anharmonicity guessed from Poisson's ratio. In our test on 51 measured crystals, with r²SCAN's elastic constants, Slack's was typically off by a factor of 2.6, either way. The ground state's own program gives the stresses. Our own scripts fit the elastic constants to them, and apply the published formulas."}, "structure": {"cell": {"a": 5.758}, "sites": [["Sr", "4a", 0, 0, 0], ["F", "8c", 0.25, 0.25, 0.25]], "relaxed_in": "OFR2", "starting_structure": "a measured one from the Crystallography Open Database"}, "values": {"longitudinal_sound_speed_of_a_polycrystal_in_km/s": 5.45, "shear_sound_speed_of_a_polycrystal_in_km/s": 3.03, "Debye_mean_of_the_sound_speeds_in_km/s": 3.37, "highest_sound_speed_in_any_direction_in_km/s": 5.5, "lowest_sound_speed_in_any_direction_in_km/s": 2.99, "acoustic_impedance_of_a_polycrystal_in_MRayl": 23.8, "Debye_temperature_from_the_elastic_constants_in_K": 399, "least_lattice_thermal_conductivity_at_300_K_by_Cahill's_model_in_W/(m_K)": 0.9, "lattice_thermal_conductivity_at_300_K_by_Slack's_formula_in_W/(m_K)": 12.7}, "notes_on_the_results": {"notes": ["Sound, from the elastic constants by VASP's OFR2: in a polycrystal 5.45 km/s lengthwise and 3.03 in shear, from a bulk modulus of 76.3 GPa, a shear modulus of 40.1 GPa and a density of 4.37 g/cm³. Its acoustic impedance is 23.8 MRayl.", "The three waves' speeds in km/s are 5.50, 2.99 and 2.99 along a. Over all directions they range from 2.99 to 5.50.", "Debye temperature: 399 K, from a mean speed of 3.37 km/s, which is over the single crystal's directions and weights the slowest waves most.", "Cahill's model gives 0.90 W/(m K) at 300 K for the conductivity that its lattice would have as a glass, which is roughly the least that it could have.", "Slack's formula gives 13 W/(m K) at 300 K, for 3 atoms in the primitive cell and a Grüneisen parameter of 1.64, which is only guessed from Poisson's ratio, 0.28. No scattering of phonons was calculated."]}, "run_times": {"this_calculation": ["The learned potential PET-OMat, finite-difference Hessian to precondition DFT's relaxation, 2 runs (3 atoms): 11 s each on 4 vCPUs (AMD EPYC).", "VASP, OFR2 relaxation in a fixed cell for the elastic constants, 2 runs (3 atoms, 7×7×7 k-mesh): 2.8 min (2 steps) and 3.5 min (3 steps) on 4 vCPUs (AMD EPYC).", "Together these used 27 vCPU-minutes."]}}